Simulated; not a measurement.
{"defect": "a dangling bond on Ga, backed by three N", "passivant": "Zn in place of the Ga", "place": "0.6 Å into the GaN from interface 1, the Ga face, (0001), of GaN under Si₃N₄", "stack": "Si₃N₄ on the polar faces of GaN", "series": ["one dangling bond's passivants (at H160, a dangling bond on Ga, backed by three N) in a stack of Si₃N₄ on the polar faces of GaN, by the passivant", "Zn in place of the Ga on the dangling bonds in a stack of Si₃N₄ on the polar faces of GaN", "Zn in place of the X (X is the site's own atom), at the dangling bond that H160 leaves in a stack of Si₃N₄ on the polar faces of Al₀.₂₅Ga₀.₇₅N, and in stacks of the same bonding, by the channel's share of Al"], "model": "The clean cell has 292 atoms and is 11.5 × 11.5 Å in the plane. It repeats 12 Å of GaN and 11 Å of amorphous Si₃N₄, with no vacuum. In the plane the GaN has r²SCAN's lattice constant (a = 3.184 Å). The film is one small network of about 3.0 g/cm³, which stands in for the glass. 10% of its atoms are H, which its band edges and permittivity leave out. Interface 1 has 13 Ga–N bonds to the film. Interface 2 has seven N–Si bonds to the film, with three threefold N atoms left unbonded to it. Both faces' bonding was chosen by counting electrons, to fill every bond and to offset the crystal's polarisation. In r²SCAN the highest filled level, which lies mostly on N in the film, is 0.4 eV over the channel's valence edge. The cell has one twofold N atom, five fourfold N atoms and one fivefold Si atom. The cell is one of 48 networks that were annealed by switching bonds under a model of springs, with 21 H atoms on chosen sorts of site. The learned potential PET-MAD relaxed the lowest, and r²SCAN chose among eight for a low energy, a clean gap, a small field in the channel and a usual density. The cell was aged until 47 anneals and pushes with PET-MAD proposed nothing that r²SCAN put 0.01 eV lower. r²SCAN then relaxed its atoms and its period. A real interface has many local structures, and this is only one.", "method": "Plane-wave PAW DFT in our DFT code, with waves that fade out about a cutoff of 510 eV and end at 561, the one k-point (¼, ¼, ¼) and 0.01 eV of Gaussian smearing. The meta-GGA r²SCAN and the screened hybrid HSE06 each relaxed all the atoms, at a fixed lattice. The learned potential PET-MAD, which knows no charge, relaxed 12 starts of the bare defect and 17 with the passivant, and proposed their forms. Rough neutral single points, and then the relaxed states' orbitals, suggested which charges could be stable with the Fermi level between about 0.0 and 4.8 eV on HSE06's scale below. No charge past ±4 was tried, nor past ±2 in a cell that differs from the clean one only by an O atom or an added H. r²SCAN relaxed the likeliest forms, and any that were built by rule, with the charge +1, 0 or −1 when bare and +2 or 0 with the passivant. HSE06 relaxed the lowest of them, and further starts. Each charge's lowest state was then solved again with a free spin and a search for lower electronic states. A charge counts only if it stays at the defect, and its periodic images are removed by this study's own solution of Komsa and Pasquarello's model for layered dielectrics. The single points are only of the charges that HSE06 holds. So small a cell can't show a shallow level. A layer's band edges are calculated apart, in the same functional on a k-mesh, and lined up by the potential at its inner atoms. They are the bulk material's, and lack a thin layer's confinement, though a monolayer's are those of the lone sheet. A crystal's have r²SCAN's shift from spin–orbit coupling, which nothing else has, and a glass's lie in the tails of its bands. No energy has vibrations or temperature.", "known_errors": "Against 10 measured activation energies of H₂'s reaction with dangling bonds and of the H's loss, with zero-point terms, HSE06 was 0.35 eV off on average (16% of their size). That missed our marks, but beat predicting no change between like cases. The others' mean misses were: HISS 0.36 eV (17%), r²SCAN 0.39 eV (18%). At the Si and Ge of a channel, its barriers counted from H₂ in the gas were on average 0.33 eV too low (21%), and its energies to free an H atom 0.48 eV too high (18%). Some of the measured barriers count from H₂ dissolved in the oxide, which could move that first error by 0.1 eV (6%) either way. Those are all in Si, SiGe, SiC or SiO₂, and no other material's, passivant's or step's energy was checked. r²SCAN's anharmonic X–H stretches were on average 2.6% from 12 measured ones, some of them on free surfaces. That failed our check, as it did no better between like cases than predicting no change. Against 10 measured levels of dangling bonds at Si and SiC under SiO₂, HSE06 was 0.58 eV off on average (28% of the gap). That failed our check, as it did no better between like cases than predicting no change. On Si its +1/0 levels were on average 0.31 eV too low (28%), and its 0/−1 levels 0.13 eV too high (12%). On SiC those of a C adatom over a second-layer C, which may not be the measured centre, were 2.01 eV too high (62%). On the hollow site, which was tried afterwards, its +1/0 level was 0.43 eV too low (13%), and its 0/−1 level 0.92 eV too high (28%). Against 46 measured levels of main-group defects in bulk crystals, placed in the middle of such stacks' channels, HSE06 gave a value for 43, and was 0.13 eV off on average (7% of the gap). That missed our marks, but beat predicting no change between like cases. Against 24 measured levels of transition metals placed likewise, HSE06 was 0.18 eV off on average (13% of the gap). That passed our check. Against 9 measured levels in insulators, which are less surely assigned, HSE06 gave a value for 7, and was 0.54 eV off on average (8% of the insulator's calculated gap), mostly too low. That missed our marks, but beat predicting no change between like cases. Against 36 measured valence offsets at insulators, HSE06 was 0.73 eV off on average (36% of their size), mostly too low. That missed our marks, but beat predicting no change between like cases. HSE06's isotropic hyperfine couplings were a median of 22% from 9 measured ones. That missed our marks, but beat predicting no change between like cases. This stack's HSE06 barrier for holes from amorphous Si₃N₄ into GaN, at its (0001) face, is 0.10 eV (23%) over the median of 4 laboratories' measurements, which span 1.6 eV. This stack's HSE06 barrier for holes from GaN into amorphous Si₃N₄, at its (000-1) face, is 0.51 eV (11% of the latter layer's calculated gap) under the median of 2 laboratories' measurements. At the nitride's K centre (a dangling bond on Si with three N behind it), HSE06 had the neutral's spin on that Si, as measured, at 6 of 6 sites, and the measured negative U at 2 of 6 sites (with no value at 1). The mean of its two levels was 1.22 eV too low (27% of the gap). This is no independent check. A 4×4 k-mesh moved r²SCAN's formation energies of seven defects by up to 0.03 eV (about 1%) in a stack on Si that is 12 Å wide, and a Si vacancy's by 0.18 eV (about 5%) in one of 11 Å. The search for forms had one round unless the method says two, and it can miss a lower one, above all in a glass. After one round, a harder search put some charge over 0.1 eV lower in r²SCAN in 18 of 70 random defects, by 0.55 eV on average (19% of those formation energies) and up to 1.3. After two, a third round did so in 8 of 50 others, by 0.47 eV on average (23% of those formation energies) and up to 1.0. A state with fewer than two unpaired electrons had our DFT code's light search for lower electronic states, and its standard one lowered none of 180 such states. In 139 defects, VASP's r²SCAN levels on the same structures differed by 0.02 eV on average (0.8% of the first layer's HSE06 gap). In 73 cases drawn at random, a wider search from another seed found a passivated form over 0.1 eV lower in r²SCAN for 21, by up to 3.44 eV (74% of its binding energy). In 69 cases, VASP's r²SCAN binding energy on the same structures differed by 0.03 eV on average (0.5%).", "notes": ["Where a charge has rebonded, that goes into its binding and reaction energies too.", "In HSE06 the valence band of amorphous Si₃N₄ reaches into the gap of GaN, to 0.53 eV, so a level or a Fermi level under that lies in that band.", "Bare: In HSE06's charge −1 every held start rebonded, so that the defect left the site at which it was made, or spread into the glass. A level to a charge that stayed includes that rearrangement, which needn't be undone when the carrier returns.", "With the passivant: Other charges were tried only in r²SCAN, which gave none that HSE06 took up. This cell can't show a shallow level."], "conventions": "Edges, levels and orbitals count from each functional's own valence edge of GaN, where that layer comes nearest to the bare defect. A built-in field makes that edge vary with depth, which moves any energy that changes the charge. A binding energy is what it takes to remove the passivant, and a reaction energy is negative where passivation gives energy off. A solid element has its r²SCAN structure, a dense k-mesh, and no spin unless it's Cr, Mn, Fe, Co or Ni. A hybrid's energy for a metal is a doubtful zero, as the program often warned there of an unstable state, and its search lowered Co and Ni by 0.1 to 0.3 eV an atom. An energy at an edge or at mid-gap has the Fermi level there in GaN, and each defect in its lowest held charge. Atoms keep their numbers in the clean stack, added ones follow those, and z runs across the layers. Each near atom is at its periodic image nearest the defect, so a bond may cross the cell's edge. An IAO charge is an atom's charge in our DFT code's intrinsic atomic orbitals.", "band_edges_eV": {"HSE06": {"GaN": {"valence": 0.0, "conduction": 3.21}, "amorphous Si₃N₄": {"valence": 0.53, "conduction": 4.98}}, "HISS": {"GaN": {"valence": 0.0, "conduction": 4.06}, "amorphous Si₃N₄": {"valence": 0.43, "conduction": 5.71}}, "TASK": {"GaN": {"valence": 0.0, "conduction": 3.11}, "amorphous Si₃N₄": {"valence": 0.61, "conduction": 5.12}}, "r²SCAN": {"GaN": {"valence": 0.0, "conduction": 2.36}, "amorphous Si₃N₄": {"valence": 0.59, "conduction": 4.15}}, "G₀W₀ from HSE06, in the bulk crystal, on HSE06's scale, with no like correction to the defect's levels": {"known_error": "G₀W₀'s edges aren't shown to be better than the hybrids'. It has no vertex terms or vibrations, its gap of Si is 1.41 eV, or 26% over the 1.12 measured at room temperature, and a start from r²SCAN made seven crystals' gaps 6 to 15% narrower.", "GaN": {"valence": -0.8, "conduction": 3.11}}}, "reaction_energy_at_mid-gap_eV": {"exchanging atoms with hcp Zn and α-Ga": {"HSE06": 0.6, "HISS": 0.56, "r²SCAN": 0.46}}, "effect on the gap of GaN": {"bare, it has a deep level in the gap, with a charge that has rebonded; with the passivant, it is neutral across the gap": ["HSE06", "HISS", "r²SCAN"]}, "lowest_held_charges_as_the_Fermi_level_rises_through_that_gap": {"bare": {"HSE06": ["+1", "−1"], "HISS": ["+1", "−1"], "TASK": ["+1", "−1"], "r²SCAN": ["+1", "−1"]}, "passivated": {"HSE06": ["0"], "HISS": ["0"], "r²SCAN": ["0"]}}, "charge_transition_levels_eV": {"bare": {"+1/0, which are never the lowest together in HSE06": {"HSE06": 2.65, "HISS": 3.12, "TASK": 2.13, "r²SCAN": 1.97}, "+1/−1": {"HSE06": 2.44, "HISS": 2.9, "TASK": 1.99, "r²SCAN": 1.8}, "0/−1, which are never the lowest together in HSE06": {"HSE06": 2.22, "HISS": 2.69, "TASK": 1.85, "r²SCAN": 1.63}}, "passivated": "No deep level was found."}, "agreement_of_the_functionals": {"all_give_the_reaction_with_the_elements_one_sign": true, "all_give_one_effect_on_the_gap": true}, "bare_at_mid-gap_in_HSE06": [{"charge": "+1", "net_spin_moment_mu_B": 0, "atoms": [{"atom": "Ga137", "bonds_angstrom": {"N121": 1.865, "N132": 1.881, "N124": 1.884}, "bond_angles_degrees": [116.4, 119.1, 120.2], "iao_charge": 0.93, "iao_charge_in_the_clean_stack": 0.71}], "largest_move_of_a_host_atom_angstrom": {"within 5 Å": 0.46, "beyond": 0.09}, "included_correction_for_periodic_images_eV": 0.11}], "passivated_in_HSE06": [{"charge": "0", "net_spin_moment_mu_B": 0, "atoms": [{"atom": "Zn293", "bonds_angstrom": {"N121": 1.942, "N124": 1.959, "N132": 1.96}, "bond_angles_degrees": [114.5, 117.1, 119.0], "iao_charge": 1.45}], "new_bonds_angstrom": {"N121–Zn293": 1.94, "N124–Zn293": 1.96, "N132–Zn293": 1.96}, "largest_move_of_a_host_atom_angstrom": {"within 5 Å": 0.16, "beyond": 0.09}, "included_correction_for_periodic_images_eV": 0.0, "near_atoms_angstrom": {"Zn293": [0.0, 0.0, 0.0], "N121": [-1.84, -0.54, -0.3], "N124": [0.45, 1.88, -0.33], "N132": [1.32, -1.38, -0.42], "N92": [-0.01, 0.03, -2.92], "Ga106": [-1.79, -0.5, -2.26], "Ga109": [0.44, 1.83, -2.3], "Ga117": [1.32, -1.29, -2.35], "Ga139": [3.01, -0.77, 0.21], "Ga142": [-2.1, -2.3, 0.47], "Ga140": [2.21, 2.28, 0.25], "Ga136": [-3.12, 0.78, 0.32], "Ga138": [-0.85, 3.12, 0.4], "Ga144": [0.92, -3.14, 0.21], "N272": [2.64, -0.82, 2.06], "N126": [-0.88, -3.57, -0.35], "N127": [3.53, 1.03, -0.37]}}], "charges_tried_and_not_held_with_the_passivant": {"r²SCAN": {"+2": "a hole lay in the stack's own filled states, wholly or in part"}}, "run_times": ["r²SCAN relaxation in our DFT code, 6 runs (291 to 292 atoms): 60 to 238 s each on 16 vCPUs (AMD EPYC).", "search of the defect's forms with the learned potential PET-MAD, 2 runs (291 atoms): 191 to 215 s each on 16 vCPUs (Intel Xeon).", "r²SCAN single point with a search for lower states in our DFT code, 4 runs (291 to 292 atoms): 124 to 374 s each on 16 vCPUs (AMD EPYC, Intel Xeon).", "r²SCAN rough single points on the proposed forms in our DFT code, 3 runs (291 atoms): 87 to 96 s each on 16 vCPUs (AMD EPYC).", "HSE06 relaxation in our DFT code (292 atoms): 520 s on 16 vCPUs (AMD EPYC).", "HSE06 single point with a search for lower states in our DFT code (292 atoms): 599 s on 32 vCPUs (AMD EPYC).", "HSE06 relaxation in our DFT code, 3 runs (291 atoms): 26 to 31 s each on one H200.", "HSE06 single point with a search for lower states in our DFT code, 3 runs (291 atoms): 40 to 67 s each on one H200.", "HISS single point with a search for lower states in our DFT code, 3 runs (291 atoms): 64 to 103 s each on one H200.", "HISS single point with a search for lower states in our DFT code (292 atoms): 620 s on 32 vCPUs (AMD EPYC).", "TASK single point with a search for lower states in our DFT code, 4 runs (291 to 292 atoms): 135 to 560 s each on 16 vCPUs (AMD EPYC, Intel Xeon).", "r²SCAN relaxation in our DFT code, 4 runs (291 atoms): 11 to 23 s each on one H100.", "r²SCAN single point with a search for lower states in our DFT code (291 atoms): 19 s on one H100.", "HSE06 relaxation in our DFT code (291 atoms): 17 s on one H100.", "HSE06 single point with a search for lower states in our DFT code (291 atoms): 39 s on one H100.", "HISS single point with a search for lower states in our DFT code (291 atoms): 57 s on one H100."]}